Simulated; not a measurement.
{"material": "amorphous SiO₂/largely crystalline HfO₂ with an oxide layer of 75% Po and 25% Dy", "family": "dipole layers between amorphous silica and largely crystalline hafnia", "design": {"dopant": "Dy", "codopant": "Po", "share": 75}, "added_cations_1e14_per_cm2": {"Dy": 1.81, "Po": 5.44}, "method": "Learned potentials made this structure. NEP89 quenched the two films, and PET-MAD relaxed them, and then, with every mass set to 25 u, melted the middle of the stack at 5000 K, held it at 3200 K for 4.5 ps, cooled it to 1400 K in 9 ps and then to 100 K, and relaxed it. r²SCAN in our DFT code at 500 eV (PAW, Γ point, dipole correction) then relaxed it for up to 12 steps, towards 0.12 eV/Å. Atoms tagged 0 stayed where the potentials put them, and those tagged 2 moved as one body. The undoped stacks' and crystalline oxides' values were calculated beforehand in our DFT code, with the same PAW files. A threshold shift is the vacuum step of a blank, which is the same stack with a layer of HfO₂, less this stack's. The learned potential is poor for open 4f shells, so it melted Y in place of Dy, and only the DFT relaxation tells the two apart. There Dy is trivalent, with its 4f electrons held in the core, so their levels are left out of the gap.", "check_against_measurements": "This method missed its check: for six elements, differences between mean shifts were 0.32 V off, where 0.25 was allowed and predicting no change gives 0.44. That supports a large change's direction, and not its size. The other quantities are unchecked. Measured with Dy alone, in other stacks: about −0.25 V from a 1 nm cap, of which an unknown share reached the interface (Van Elshocht et al., Journal of Vacuum Science and Technology B 27, 209, 2009). No measured shift was compared for Po.", "limits": "There is no silicon channel, gate metal or fixed charge, and the layer was put at the interface by hand. The potentials have no explicit long-range electrostatics. PET-MAD's energies favour large dipoles more than r²SCAN's do, so it probably exaggerates differences between layers. The slab's free faces can set its gap. The melt's height is fixed by an assumed volume for each oxide, which the added thickness mostly repeats.", "note": "This is one small glass. Its step scatters from glass to glass by 0.6 to 1.2 V, depending on the layer, so only the mean of many is a prediction. A state's shares are as our DFT code divides it among the atoms, and another division would give other shares.", "caution": "Some of these results are doubtful; see the notes after them.", "zero_of_the_shifts": "The blank only adds HfO₂ to HfO₂, which should shift nothing, yet its vacuum step lies 0.26 ± 0.05 V from that of the stack with no layer, for an unknown cause. So the zero of these shifts is unsure by about that much, and those from the blank were mostly more negative than the measured ones.", "threshold_shift_of_all_cells_V": {"mean": -0.756, "standard_error": 0.068, "cells": 127, "mean_from_the_stack_with_no_layer": -0.495}, "r2SCAN": {"vacuum_step_hafnia_less_silica_eV": -0.822, "slab_gap_eV": 2.803, "highest_filled_state_shares": {"O": 0.95, "Si": 0.0, "Hf": 0.04, "Po": 0.0, "Dy": 0.0}, "lowest_empty_state_shares": {"O": 0.5, "Si": 0.01, "Hf": 0.05, "Po": 0.43, "Dy": 0.01}, "threshold_shift_V": -1.039, "largest_force_left_eV_per_angstrom": 0.1, "dopants": {"Dy": {"effective_coordination_number": 5.26, "oxygen_bond_angstrom": 2.251, "share_of_its_oxygens_on_Si": 0.27, "share_of_its_oxygens_on_Hf": 0.64}, "Po": {"effective_coordination_number": 3.81, "oxygen_bond_angstrom": 2.086, "share_of_its_oxygens_on_Si": 0.35, "share_of_its_oxygens_on_Hf": 0.65}}, "Si_O_Si_bridges": 41, "oxygens_on_one_Si": 14, "O_O_bonds": 0}, "structure_from_the_learned_potentials": {"cell_angstrom": [10.5, 10.5, 29.0], "elements": "O O O O Si O Si O O O O O Si O O Si Si Si O Si Si O O O Si O Si O O Si O O O Si O O O O O Si Si O O Si O O O O O Si Si O O O O O O Si Si O Si O O O Si Si O O Si O O Si O Hf Hf O O O O O O O O O O O O Hf O O Hf Hf O O O Hf Hf O O Hf O Hf Hf O Hf Hf Hf Hf O O Hf O Hf O O O O O O O O O O Hf O O O O Hf Hf Hf Hf O O O O Hf O Hf O O Hf O O O O O O O O Po Po O O Po O Po O O O O O O Po Dy Dy Po", "tags": "01001111001000010100011011110001001000001110110010001011111100011010110121211222221112211222122211121112112111222212111121112122211212222221211111111111111111111111111", "positions_angstrom": [[7.958, 3.794, 7.542], [6.338, 8.766, 9.958], [5.118, 6.359, 5.242], [9.864, 5.05, 5.991], [3.112, 9.24, 9.508], [0.617, 3.246, 9.659], [4.493, 4.027, 10.193], [4.508, 1.112, 13.039], [9.252, 0.925, 7.693], [0.346, 1.408, 5.56], [7.055, 7.453, 16.561], [6.62, 9.999, 7.555], [1.799, 3.466, 8.504], [5.679, 4.941, 7.33], [5.818, 0.955, 5.382], [1.054, 6.183, 12.586], [1.825, 1.175, 6.237], [7.229, 9.629, 11.038], [1.164, 7.209, 6.448], [4.845, 2.131, 5.933], [5.746, 4.946, 5.698], [5.982, 3.615, 9.584], [7.73, 5.941, 12.628], [1.703, 10.051, 6.243], [0.168, 3.634, 11.174], [4.3, 9.007, 12.546], [8.684, 7.01, 11.861], [9.093, 3.89, 11.582], [5.318, 7.782, 7.571], [0.31, 5.913, 7.022], [3.46, 8.271, 5.896], [4.227, 3.439, 11.676], [8.858, 8.914, 8.722], [5.643, 9.071, 8.504], [6.522, 10.32, 12.295], [2.117, 8.838, 8.322], [7.311, 4.863, 5.233], [4.976, 3.59, 5.181], [1.847, 2.175, 7.525], [2.095, 8.552, 6.723], [9.561, 7.559, 9.276], [2.163, 7.222, 12.018], [7.909, 0.309, 10.136], [9.296, 1.217, 6.063], [10.103, 6.914, 12.661], [3.259, 3.612, 9.184], [4.357, 10.012, 8.822], [9.771, 6.56, 8.048], [8.733, 6.61, 10.294], [6.4, 3.652, 8.014], [5.002, 7.804, 5.971], [8.697, 2.614, 5.487], [0.311, 8.101, 10.186], [8.28, 0.032, 5.514], [10.428, 0.17, 9.889], [0.272, 9.693, 12.376], [4.534, 5.623, 10.293], [9.069, 0.013, 9.021], [0.654, 9.566, 10.812], [1.925, 4.086, 16.389], [6.719, 10.214, 5.918], [3.318, 1.574, 5.66], [5.481, 2.404, 7.443], [1.903, 9.171, 14.383], [0.435, 9.69, 14.035], [8.514, 4.124, 6.045], [3.792, 7.902, 10.051], [6.064, 8.851, 5.293], [8.209, 4.341, 12.909], [8.188, 8.548, 11.814], [1.253, 4.799, 7.755], [5.196, 10.156, 13.223], [6.377, 2.382, 21.995], [8.883, 9.18, 19.627], [7.842, 2.38, 23.388], [9.028, 4.263, 14.284], [10.264, 2.774, 17.61], [1.124, 5.882, 21.998], [1.125, 9.387, 21.995], [1.127, 2.386, 22.005], [9.1, 9.396, 21.797], [3.888, 7.636, 23.754], [7.742, 4.45, 19.325], [2.091, 9.234, 18.048], [2.59, 4.198, 19.835], [6.694, 4.128, 23.817], [3.851, 9.397, 21.799], [3.318, 2.574, 16.295], [4.191, 7.074, 15.796], [3.887, 4.134, 23.765], [5.264, 7.631, 22.288], [7.847, 5.879, 23.387], [10.472, 4.344, 20.139], [1.45, 7.635, 23.807], [9.103, 2.383, 21.806], [5.258, 0.633, 22.287], [6.167, 4.05, 18.31], [4.826, 0.646, 20.143], [7.198, 2.382, 17.616], [0.008, 0.635, 22.29], [2.334, 0.609, 19.748], [6.211, 7.922, 18.421], [1.169, 7.522, 18.521], [6.7, 7.63, 23.813], [3.775, 5.882, 19.687], [4.918, 3.038, 13.519], [7.847, 9.384, 23.384], [3.652, 2.345, 19.736], [4.669, 9.15, 17.934], [2.412, 5.952, 18.018], [2.597, 5.882, 23.384], [6.374, 9.382, 21.998], [2.595, 2.384, 23.392], [9.134, 4.134, 23.761], [10.334, 7.639, 20.12], [1.443, 0.632, 23.816], [10.192, 5.876, 17.995], [10.143, 0.291, 19.836], [2.582, 7.593, 19.96], [5.266, 5.948, 18.248], [9.134, 0.632, 23.762], [7.324, 9.677, 18.552], [5.078, 4.07, 20.141], [9.05, 5.753, 19.745], [6.691, 0.633, 23.813], [7.972, 1.106, 15.413], [3.885, 0.635, 23.761], [1.446, 4.136, 23.819], [0.012, 7.635, 22.285], [1.058, 4.192, 18.42], [3.621, 9.445, 19.664], [0.011, 4.132, 22.293], [1.534, 5.74, 14.046], [9.101, 5.885, 21.801], [9.139, 7.636, 23.754], [3.854, 5.88, 21.801], [2.596, 9.387, 23.382], [3.852, 2.387, 21.806], [5.259, 4.129, 22.292], [7.798, 7.386, 19.606], [6.375, 5.878, 22.002], [2.54, 5.806, 15.708], [5.071, 7.738, 20.159], [2.816, 2.772, 14.197], [0.621, 2.453, 12.17], [1.174, 7.324, 16.294], [0.467, 0.816, 14.367], [9.678, 8.984, 14.781], [9.841, 8.619, 17.747], [4.565, 2.773, 17.941], [6.393, 0.788, 16.549], [9.575, 7.42, 16.103], [5.21, 2.176, 15.449], [6.848, 4.659, 16.384], [5.997, 6.119, 15.245], [2.163, 2.426, 18.219], [4.166, 7.032, 11.79], [0.995, 4.981, 11.522], [5.312, 9.834, 14.819], [6.767, 3.61, 13.115], [2.233, 9.973, 10.648], [2.738, 0.756, 16.336], [4.333, 4.69, 14.889], [2.02, 1.321, 13.053], [8.726, 3.046, 16.073], [3.379, 9.224, 15.993], [0.892, 0.758, 18.175]]}, "structure_after_r2SCAN": {"cell_angstrom": [10.5, 10.5, 29.0], "elements": "O O O O Si O Si O O O O O Si O O Si Si Si O Si Si O O O Si O Si O O Si O O O Si O O O O O Si Si O O Si O O O O O Si Si O O O O O O Si Si O Si O O O Si Si O O Si O O Si O Hf Hf O O O O O O O O O O O O Hf O O Hf Hf O O O Hf Hf O O Hf O Hf Hf O Hf Hf Hf Hf O O Hf O Hf O O O O O O O O O O Hf O O O O Hf Hf Hf Hf O O O O Hf O Hf O O Hf O O O O O O O O Po Po O O Po O Po O O O O O O Po Dy Dy Po", "tags": "01001111001000010100011011110001001000001110110010001011111100011010110121211222221112211222122211121112112111222212111121112122211212222221211111111111111111111111111", "positions_angstrom": [[7.958, 3.794, 7.542], [6.354, 8.8, 9.957], [5.118, 6.359, 5.242], [9.864, 5.05, 5.991], [3.132, 9.209, 9.499], [0.628, 3.207, 9.639], [4.502, 3.985, 10.167], [4.45, 1.002, 12.978], [9.252, 0.925, 7.693], [0.346, 1.408, 5.56], [7.253, 7.364, 16.361], [6.62, 9.999, 7.555], [1.799, 3.466, 8.504], [5.679, 4.941, 7.33], [5.818, 0.955, 5.382], [1.055, 6.21, 12.508], [1.825, 1.175, 6.237], [7.253, 9.651, 11.032], [1.164, 7.209, 6.448], [4.845, 2.131, 5.933], [5.746, 4.946, 5.698], [5.999, 3.589, 9.581], [7.732, 5.928, 12.602], [1.703, 10.051, 6.243], [0.174, 3.674, 11.122], [4.483, 8.863, 12.547], [8.681, 7.019, 11.86], [9.087, 3.898, 11.468], [5.318, 7.782, 7.571], [0.31, 5.913, 7.022], [3.46, 8.271, 5.896], [4.215, 3.338, 11.62], [8.858, 8.914, 8.722], [5.643, 9.071, 8.504], [6.567, 10.397, 12.27], [2.117, 8.838, 8.322], [7.311, 4.863, 5.233], [4.976, 3.59, 5.181], [1.847, 2.175, 7.525], [2.095, 8.552, 6.723], [9.559, 7.56, 9.27], [2.132, 7.284, 11.957], [7.97, 0.321, 10.145], [9.296, 1.217, 6.063], [10.094, 6.918, 12.679], [3.266, 3.604, 9.156], [4.357, 10.012, 8.822], [9.771, 6.56, 8.048], [8.73, 6.626, 10.295], [6.4, 3.652, 8.014], [5.002, 7.804, 5.971], [8.697, 2.614, 5.487], [0.31, 8.098, 10.176], [8.28, 0.032, 5.514], [10.49, 0.164, 9.826], [0.248, 9.753, 12.317], [4.549, 5.574, 10.308], [9.099, 0.011, 9.012], [0.679, 9.563, 10.78], [2.066, 4.012, 16.239], [6.719, 10.214, 5.918], [3.318, 1.574, 5.66], [5.481, 2.404, 7.443], [1.999, 9.262, 14.208], [0.5, 9.753, 13.958], [8.514, 4.124, 6.045], [3.835, 7.876, 10.024], [6.064, 8.851, 5.293], [8.239, 4.317, 12.818], [8.16, 8.545, 11.841], [1.253, 4.799, 7.755], [5.258, 10.114, 13.191], [6.572, 2.308, 21.808], [9.054, 9.124, 19.457], [8.036, 2.306, 23.201], [9.094, 4.234, 14.165], [10.432, 2.678, 17.435], [1.318, 5.808, 21.811], [1.319, 9.313, 21.808], [1.321, 2.312, 21.818], [9.294, 9.322, 21.61], [4.083, 7.562, 23.567], [7.923, 4.414, 19.131], [2.254, 9.168, 17.89], [2.763, 4.132, 19.657], [6.889, 4.054, 23.63], [4.046, 9.323, 21.612], [3.452, 2.491, 16.182], [4.328, 7.017, 15.619], [4.081, 4.06, 23.578], [5.459, 7.557, 22.102], [8.041, 5.805, 23.2], [10.638, 4.279, 19.949], [1.644, 7.561, 23.62], [9.297, 2.309, 21.619], [5.453, 0.559, 22.1], [6.348, 3.968, 18.145], [5.016, 0.567, 19.938], [7.371, 2.306, 17.469], [0.203, 0.561, 22.103], [2.506, 0.525, 19.577], [6.392, 7.847, 18.224], [1.356, 7.447, 18.355], [6.894, 7.556, 23.626], [3.957, 5.801, 19.5], [4.986, 2.952, 13.434], [8.041, 9.31, 23.197], [3.807, 2.255, 19.574], [4.847, 9.084, 17.742], [2.595, 5.878, 17.831], [2.791, 5.808, 23.197], [6.568, 9.308, 21.812], [2.79, 2.31, 23.205], [9.328, 4.06, 23.574], [10.511, 7.577, 19.934], [1.637, 0.558, 23.629], [10.379, 5.824, 17.801], [10.315, 0.223, 19.62], [2.76, 7.511, 19.786], [5.431, 5.874, 18.022], [9.328, 0.558, 23.575], [7.509, 9.61, 18.325], [5.257, 4.01, 19.947], [9.234, 5.7, 19.571], [6.886, 0.559, 23.626], [8.099, 0.973, 15.288], [4.079, 0.561, 23.574], [1.64, 4.062, 23.632], [0.206, 7.561, 22.098], [1.214, 4.106, 18.255], [3.808, 9.378, 19.49], [0.205, 4.058, 22.106], [1.623, 5.682, 13.91], [9.296, 5.811, 21.614], [9.333, 7.562, 23.567], [4.048, 5.806, 21.614], [2.79, 9.313, 23.195], [4.046, 2.313, 21.62], [5.453, 4.055, 22.105], [7.98, 7.33, 19.396], [6.57, 5.804, 21.815], [2.699, 5.717, 15.553], [5.262, 7.664, 19.952], [2.902, 2.732, 14.11], [0.675, 2.602, 12.204], [1.386, 7.307, 16.103], [0.539, 0.873, 14.302], [9.808, 8.999, 14.747], [10.037, 8.574, 17.577], [4.739, 2.67, 17.784], [6.538, 0.704, 16.452], [9.787, 7.374, 15.958], [5.339, 2.084, 15.313], [6.988, 4.569, 16.211], [6.144, 6.046, 15.132], [2.311, 2.344, 18.077], [4.117, 6.972, 11.752], [0.948, 5.077, 11.372], [5.416, 9.803, 14.779], [6.817, 3.559, 13.006], [2.27, 9.933, 10.657], [2.863, 0.683, 16.194], [4.452, 4.611, 14.748], [2.052, 1.363, 12.945], [8.888, 2.903, 15.909], [3.46, 9.129, 15.848], [1.064, 0.664, 17.996]]}, "notes_on_the_results": {"known_limit": "Where our DFT code holds a lanthanide's 4f shell in the core, it uses pslibrary's PAW files with an added f projector. That projector was set by agreement with VASP, so a repeat in VASP isn't wholly independent. "}, "run_times": ["melt and quench of 2 cells with the learned potential PET-MAD, 64 runs (167 atoms): 2,096 to 4,806 s each on 4 vCPUs (AMD EPYC, Intel Xeon).", "r²SCAN relaxation in our DFT code, 128 runs (167 atoms): 538 to 2,374 s each on 16 vCPUs (AMD EPYC, Intel Xeon).", "HSE06 single point in our DFT code, 4 runs (167 atoms): 766 to 1,958 s each on 16 vCPUs (AMD EPYC, Intel Xeon)."]}